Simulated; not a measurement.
{"formula": "TlCdBrCl2", "space_group": "Cmcm", "property": "relaxed structure and formation energy", "method": {"name": "r²SCAN+rVV10", "program": "our DFT code"}, "notes": ["A learned potential took the relaxation's first steps, and DFT finished it. No distortion of lower symmetry was looked for, except any that an order of spins or orbitals brings, so the crystal may be unstable against one.", "The values with spin–orbit coupling rest on a further run, with no atom moved. All the others leave it out. In our tests on six compounds, our DFT code and VASP differed by 0.01 eV per atom on average in the coupling's effect on the formation energy.", "The hull is built from a list of measured and predicted phases of these elements, in the same method. Most of those were relaxed by a learned potential and then loosely by DFT, which in a few left the potential's cell as it was.", "Without spin–orbit coupling, which lowers free atoms of Tl, Pb, Bi and Po, the cohesive energy is too high.", "The formation energy is relative to hcp Tl, hcp Cd, solid Br₂ and Cl₂ molecules.", "Our list of phases has no other structure of this formula, so none was compared.", "Without spin–orbit coupling, the gap in r²SCAN+rVV10 of a halide of Tl or Pb is typically about 10% too narrow."], "values": {"formation_energy_eV_per_atom": -1.18, "energy_above_hull_meV_per_atom": 84, "cohesive_energy_eV_per_atom": 2.74, "band_gap_eV": 3.02, "gap_is_direct": false, "least_direct_gap_eV": 3.2, "density_g_per_cm3": 5.32, "volume_Å3_per_atom": 29.21, "magnetic_order": "none", "formation_energy_with_spin_orbit_eV_per_atom": -1.141, "band_gap_with_spin_orbit_eV": 3.0, "least_direct_gap_with_spin_orbit_eV": 3.18, "dimensions_of_bonding": 3, "is_polar": false, "nearest_neighbours_Å": {"Cd–Cl": 2.44, "Cd–Br": 2.94, "Tl–Cl": 3.17}, "neighbours": {"Tl": "6 Cl (4 at 3.17 and 2 at 3.21 Å) and 1 Br at 3.45 Å", "Cd": "2 Cl at 2.44 Å (180° apart) and 4 Br at 2.94 Å [CdCl₂Br₄ octahedron]", "Br": "4 Cd at 2.94 Å and 1 Tl at 3.45 Å", "Cl": "1 Cd at 2.44 Å and 3 Tl (2 at 3.17 and 1 at 3.21 Å)"}, "lowest_mixture_of_other_formulas": [{"formula": "TlCdCl3", "space_group": "Pnma", "share_of_atoms": 0.667, "formation_energy_eV_per_atom": -1.38, "structure_is_from": "the Materials Project"}, {"formula": "TlCdBr3", "space_group": "Pnma", "share_of_atoms": 0.333, "formation_energy_eV_per_atom": -1.033, "structure_is_from": "the Materials Project"}], "energy_above_that_mixture_meV_per_atom": 84}, "structure": {"cell": {"a": 4.149, "b": 16.849, "c": 8.356}, "sites": [["Tl", "4c", 0, 0.2919, 0.25], ["Cd", "4a", 0, 0, 0], ["Br", "4c", 0, 0.4966, 0.25], ["Cl", "8f", 0, 0.1449, 0.0063]], "relaxed_in": "r²SCAN+rVV10", "before_relaxation": {"source": "a calculated one from the Alexandria database", "space_group": "Cmcm", "cell": {"a": 4.336, "b": 16.994, "c": 8.551}, "sites": [["Tl", "4c", 0, 0.2953, 0.25], ["Cd", "4a", 0, 0, 0], ["Br", "4c", 0, 0.4977, 0.25], ["Cl", "8f", 0, 0.1446, 0.0005]]}}, "notes_on_the_results": {"notes": ["Through its 1 Br and 6 Cl, Tl shares edges with 6 Tl and 4 Cd, and corners with 2 Cd. Through its 4 Br and 2 Cl, Cd shares edges with 4 Tl and 4 Cd, and corners with 2 Tl and 4 Cd (Cd–Br–Cd 178°).", "No moments survive from a start with parallel spins.", "The band gap is indirect, from a point near k = (0, 0, 0.42) to Γ. The least direct gap lies at a point near k = (0, 0.5, 0). Here k is in the reciprocal axes of the conventional cell."], "on_the_method": {"known_error": "On compounds with a large volume per atom in our tests, it missed measured formation enthalpies by 0.06 eV per atom and volumes by 1.7% on average. Its competing phases and elements may have used any of our builds. Put on one zero, their energies agreed within 0.13 meV per atom in nine of ten, but about one magnetic run in fifty ended in another state."}}, "run_times": {"relaxation_and_ground_state": ["The learned potential PET-MAD, first guess at the structure, which DFT may not use (10 atoms): 8 s on 4 vCPUs (AMD EPYC).", "Our DFT code, r²SCAN+rVV10 single point, 2 runs (10 atoms): 6 s (24 k-points) and 20 s (40 k-points, spin-polarised) on 4 vCPUs (Intel Xeon).", "Our DFT code, r²SCAN+rVV10 relaxation (10 atoms, 40 k-points, 7 steps): 32 s on 4 vCPUs (Intel Xeon).", "Our DFT code, r²SCAN+rVV10 relaxation (10 atoms, 160 k-points, 2 steps): 9 s on 16 vCPUs (Intel Xeon).", "Our DFT code, r²SCAN+rVV10 single point with band energies, 3 runs (10 atoms, 40 k-points): from 11 s (bands at 14 k-points) to 22 s (bands at 29 k-points) on 4 vCPUs (Intel Xeon), summing to 53 s.", "Our DFT code, r²SCAN+rVV10+SOC single point with band energies (10 atoms, 24 k-points, bands at 14 k-points): 13 s on 16 vCPUs (Intel Xeon).", "Together these used 14 vCPU-minutes."]}}